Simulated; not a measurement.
{"formula": "Zr3Fe8Cu", "space_group": "R3m", "property": "plasma frequency and Fermi velocity", "method": {"name": "r²SCAN", "program": "The DFT code and BoltzTraP2 26.3.1", "known_error": "In our tests on 28 metals, its plasma frequencies missed the measured ones by 13% in the median and were mostly too high, most of all in the magnets Fe and FeSn, at 1.7 and 2.6 times the measured."}, "notes": ["BoltzTraP2 interpolated the bands from 826 irreducible k-points. The sums over the Fermi surface are at 300 K, without spin–orbit coupling. The plasma frequency is Drude's, unscreened. All electrons are taken to have one mean free path λ, which isn't calculated. Correlations that make electrons heavier are left out.", "These are the figures of the magnetic order that is given, and can change much with that order.", "The remaining notes are on the crystal's structure and ground state.", "r²SCAN puts the magnetic metals Cr, Fe and Co too low in energy beside many of their compounds, so one that has been made can seem unstable, most of all where that element is among its competing phases.", "r²SCAN can give a metal moments that are too large, or that the real one lacks, and can choose the wrong order."], "structure": {"cell": {"a": 4.937, "c": 24.204}, "sites": [["Zr", "3a", 0, 0, 0], ["Zr", "3a", 0, 0, 0.1287], ["Zr", "3a", 0, 0, 0.5104], ["Fe", "3a", 0, 0, 0.3164], ["Fe", "3a", 0, 0, 0.8159], ["Fe", "9b", 0.1663, 0.8337, 0.3988], ["Fe", "9b", 0.1672, 0.8328, 0.9004], ["Cu", "3a", 0, 0, 0.6309]], "relaxed_in": "r²SCAN", "starting_structure": "a calculated one, made by putting other elements into a structure from the Materials Project or the Crystallography Open Database and relaxing it with the learned potential PET-OMat"}, "values": {"plasma_frequency_eV": 2.61, "rms_fermi_velocity_1e5_m_per_s": 2.31, "resistivity_times_mean_free_path_1e-16_ohm_m2": 19.3, "lowest_plasma_frequency_eV": 2.38, "highest_plasma_frequency_eV": 2.71, "resistivity_times_mean_free_path_along_best_axis_1e-16_ohm_m2": 18.0, "resistivity_times_mean_free_path_along_worst_axis_1e-16_ohm_m2": 22.6, "spin_polarisation_of_current_percent": 33}, "ground_state": {"method": "r²SCAN", "program": "dft", "energy_above_hull_meV_per_atom": 73, "magnetic_order": "ferrimagnetic"}, "notes_on_the_results": {"notes": ["The plasma frequency is 2.71 eV in the ab plane and 2.38 along c, with a root mean square of 2.61.", "The resistivity times λ is 18.0 × 10⁻¹⁶ Ω m² in the ab plane and 22.6 along c, with a harmonic mean of 19.3.", "The mean plasma frequency is 2.13 eV for the majority spin and 1.51 eV for the minority spin, which add in squares. In these sums the two spins have 0.26 and 0.43 states per eV and atom, with root-mean-square velocities of 3.06 and 1.69 × 10⁵ m/s. With one relaxation time, the current's spin polarisation is 33%, in favour of the majority spin."]}, "run_times": {"this_property": ["r²SCAN single point with band energies, 10 runs (12 atoms, 512 k-points, spin-polarised): from 26 s (bands at 58 k-points) to 1.7 min (bands at 276 k-points) on 16 vCPUs (AMD EPYC), summing to 10 min.", "BoltzTraP2, band interpolation and Boltzmann transport, 4 runs (12 atoms, 20 bands): from 6 s (58 irreducible k-points) to 9 s (826 irreducible k-points) on 4 vCPUs (AMD EPYC), summing to 28 s.", "Together these used 2.7 vCPU-hours."]}}